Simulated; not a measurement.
{"formula": "PuCu2", "space_group": "Imma", "property": "electric field gradients and quadrupole couplings", "method": {"name": "r²SCAN", "program": "dft", "known_error": "In our tests on 74 crystals, none a known magnet or with a U, 83 quadrupole couplings lay typically 10% from the measured ones, but small ones can be far off, and in four salts with nearly degenerate d orbitals Fe's Mössbauer splittings were mostly 1.6 to 3 times too large."}, "notes": ["The gradients are for atoms at rest. Vzz is the tensor's principal value of largest size. A coupling is the size of eQVzz/h, for the isotope's tabulated quadrupole moment Q (Stone, IAEA, INDC(NDS)-0833, 2021).", "Spin–orbit coupling is left out, which can move the gradients at and beside Pu. In our tests it moved some heavy elements' by next to nothing, and Bi's in Bi₂Se₃ by over half.", "The gradients are those of the magnetic state, whose order, uneven filling of the orbitals or slight distortion can give a site a gradient or an asymmetry that the structure's symmetry forbids. Where it makes a site's atoms differ, the largest is given. An NQR line leaves out the hyperfine field of that order, which would split it.", "The remaining notes are on the crystal's structure and ground state.", "A real form can lie above another if it is made at high pressure or temperature. DFT can also misrank two forms, as r²SCAN puts rutile above anatase, and hcp Co above bcc.", "A partly filled 5f shell has several states in r²SCAN, and a calculation can end in one that is up to 0.1 eV per atom above the lowest, with another gap and another ranking of the magnetic orders. In our tests, r²SCAN's volumes for metals with moments on plutonium ran from 6% too small to 10% too large.", "The ground state's moments on plutonium are the spins alone, without the orbital moments that spin–orbit coupling brings. The real moments on plutonium, and their order, may be quite different, and in many such metals they vanish.", "DFT can miss strong correlation in the 5f bands of plutonium, so the real states at the Fermi level may be quite different.", "r²SCAN can give a metal moments that are too large, or that the real one lacks, and can choose the wrong order."], "caution": "Some of these results are doubtful; see the notes after them.", "structure": {"cell": {"a": 4.393, "b": 6.699, "c": 7.244}, "sites": [["Pu", "4e", 0, 0.25, 0.0448], ["Cu", "8h", 0, 0.0543, 0.6655]], "relaxed_in": "r²SCAN", "starting_structure": "a calculated one from the Materials Project"}, "values": {"sites": {"Pu": {"Vzz_1e21_V_per_m2": null}, "Cu": {"Vzz_1e21_V_per_m2": 4.11, "asymmetry": 0.46, "Vzz_axis": "at 79° to its shortest bond (to Cu)", "isotope": "63Cu", "quadrupole_coupling_size_MHz": 21.9, "highest_NQR_line_MHz": 11.3}}}, "ground_state": {"method": "r²SCAN", "program": "dft", "energy_above_hull_meV_per_atom": 6, "magnetic_order": "antiferromagnetic"}, "notes_on_the_results": {"notes": ["In 10²¹ V/m², Vzz comes out as +11.9 (asymmetry 0.84) at Pu. That isn't given as a value, since the f shell may be partly filled, and this calculation can't be relied on for which of its orbitals are filled.", "By Löwdin's projections, Cu's d orbitals hold 9.69 electrons, and dxy + dx²−y² − (dxz + dyz)/2 − dz² is 0.00, with z along the axis of Vzz. These counts move charge from anions to cations, so they compare only between sites with like neighbours, and to about 0.03 electron. A positive imbalance makes Vzz more positive, but uneven p orbitals, which aren't counted, often outweigh it.", "Where the asymmetry is near 1, Vzz's sign and axis say little.", "The remaining notes are on the crystal's structure and ground state.", "The crystal lies 6 meV per atom above another structure of this formula, one from Alexandria in space group P6_3/mmc.", "In its magnetic order, a distortion shifts atoms by up to 0.02 Å, which is averaged out in the structure that is given."]}, "run_times": {"this_property": ["r²SCAN single point with electric field gradients, 2 runs (24 atoms, spin-polarised): 1.7 min (200 k-points) and 3.8 min (480 k-points) on 16 vCPUs (AMD EPYC).", "r²SCAN single point (24 atoms, 216 k-points, spin-polarised): 2.9 min on 16 vCPUs (AMD EPYC).", "Together these used 2.2 vCPU-hours."]}}